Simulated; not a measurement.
{"formula": "Cs2VTeSe2", "space_group": "C2/m", "property": "band gap", "method": {"name": "HSE06, without phonons or spin–orbit coupling, but for the values that name the coupling", "program": "dft", "known_error": "In our tests on 44 magnetic insulators of 3d metals, HSE06 missed the measured gap, mostly an edge of absorption, by 0.7 eV on average, and was usually too wide."}, "notes": ["Whether the gap is direct is judged in the zone of the magnetic cell, which is twice as large as the crystal's primitive cell and folds its bands.", "HSE06 can open a false gap in a magnetic chalcogenide, pnictide or intermetallic compound of V, Cr, Fe, Co or Ni that is really a metal, or make a real gap far too wide: in one of our tests three times the measured one.", "That is with the moments along c, and is only an estimate, since a magnet's band edges may be other states in the two methods.", "The remaining notes are on the crystal's structure and ground state.", "r²SCAN+rVV10 can choose the wrong magnetic order, or give one to a crystal that really has none."], "values": {"band_gap_eV": 1.98, "gap_type": "indirect", "least_direct_gap_eV": 2.02, "band_gap_with_spin_orbit_eV": 1.98, "sizes_of_the_largest_moments_within_atomic_spheres_μB": {"V": 0.81}}, "structure": {"cell": {"a": 14.364, "b": 7.567, "c": 10.468, "beta": 125.16}, "sites": [["Cs", "4i", 0.0753, 0, 0.3554], ["Cs", "4i", 0.2754, 0, 0.164], ["V", "4i", 0.3983, 0, 0.8427], ["Te", "4i", 0.3998, 0, 0.6048], ["Se", "4g", 0, 0.2513, 0], ["Se", "4i", 0.2178, 0, 0.7778]], "relaxed_in": "r²SCAN+rVV10", "starting_structure": "a calculated one from the Open Quantum Materials Database"}, "ground_state": {"method": "r²SCAN+rVV10", "program": "dft", "energy_above_hull_meV_per_atom": 26, "band_gap_eV": 0.81, "band_gap_with_spin_orbit_eV": 0.8, "magnetic_order": "antiferromagnetic"}, "notes_on_the_results": {"notes": ["Spin–orbit coupling doesn't change the gap in r²SCAN+rVV10 on this structure, and so is taken not to change HSE06's."]}, "run_times": {"this_property": ["HSE06 single point with band energies (24 atoms, 6 k-points, bands at 6 k-points, spin-polarised): 62 s on 32 vCPUs (Intel Xeon)."]}}